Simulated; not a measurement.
{"formula": "K2Cd3F8", "space_group": "C2/m", "property": "spin–orbit splittings at the band edges", "method": {"name": "r²SCAN with spin–orbit coupling", "program": "dft", "known_error": "In our tests on 11 semiconductors with no atom heavier than tellurium, r²SCAN's split-off energies were typically 5% under the measured ones (in Carrier and Wei, arXiv:cond-mat/0403409), while its gaps are usually too narrow, and its spin splittings have had only one test against measurement (Sakano et al., arXiv:1205.3005)."}, "notes": ["The bands, and so the gap, were made self-consistent with spin–orbit coupling, with no atom moved.", "The crystal has an inversion, which with time reversal keeps every level twofold, so no band's spins are split.", "Coordinates of k are in the reciprocal axes of the conventional cell.", "The remaining notes are on the crystal's structure and ground state.", "The gap of a halide in r²SCAN is typically 25 to 35% too narrow, by our tests."], "values": {"r²SCAN_gap_without_the_coupling_eV": 4.47, "r²SCAN_gap_with_the_coupling_eV": 4.46, "valence_top_at": "zone-boundary point k = (0, 0, 0.5)", "conduction_bottom_at": "Γ", "valence_spin_splitting_meV": 0, "valence_spin_splitting_coefficient_α_eV_Å": 0, "conduction_spin_splitting_meV": 0, "conduction_spin_splitting_coefficient_α_eV_Å": 0}, "structure": {"cell": {"a": 12.479, "b": 6.945, "c": 5.831, "beta": 110.7}, "sites": [["K", "4i", 0.2792, 0, 0.8418], ["Cd", "2a", 0, 0, 0], ["Cd", "4h", 0, 0.259, 0.5], ["F", "4i", 0.0954, 0, 0.4132], ["F", "4i", 0.3947, 0, 0.5481], ["F", "8j", 0.1047, 0.2156, 0.8922]], "relaxed_in": "r²SCAN", "starting_structure": "a calculated one from the Alexandria database"}, "ground_state": {"method": "r²SCAN", "program": "dft", "energy_above_hull_meV_per_atom": 41, "magnetic_order": "none"}, "notes_on_the_results": {"notes": ["Without the coupling, neither edge is a threefold level that lies clear of the other bands, so no split-off energy is given."]}, "run_times": {"this_property": ["r²SCAN+SOC single point with band energies (13 atoms, 48 k-points, with a search for the band edges over many further k-points): 18 s on 16 vCPUs (Intel Xeon)."]}}